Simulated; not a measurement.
{"formula": "C6H14N2", "space_group": "P2_1/c", "property": "electric field gradients and quadrupole couplings", "method": {"name": "r²SCAN+rVV10", "program": "dft", "known_error": "In our tests on 74 crystals, 83 quadrupole couplings of various elements lay typically 10% from the measured ones, and within 25% four times in five, though small ones can be far off."}, "notes": ["The gradients are for atoms at rest. Vzz is the tensor's principal value of largest size. A coupling is the size of eQVzz/h, for the isotope's tabulated quadrupole moment Q (Stone, IAEA, INDC(NDS)-0833, 2021). A site's number counts its element's sites in the structure's order.", "Our tests had no ²H, and no ¹⁴N in a molecule. Where water or a CH₃, NH₃ or NH₄ group turns, a measured coupling is an average, and can be far smaller.", "The remaining notes are on the crystal's structure and ground state.", "In a crystal of molecules, the gap in r²SCAN+rVV10 was typically 35 to 45% narrower than by G₀W₀ in our tests."], "caution": "The crystal's structure or ground state is in some doubt; see the notes after the results.", "structure": {"cell": {"a": 5.717, "b": 10.753, "c": 5.405, "beta": 98.48}, "sites": [["C", "4e", 0.0583, 0.1143, 0.3981], ["C", "4e", 0.2129, 0.0543, 0.6171], ["C", "4e", 0.3314, 0.6372, 0.3233], ["H", "4e", 0.0743, 0.2156, 0.4112], ["H", "4e", 0.1201, 0.0852, 0.2221], ["H", "4e", 0.1619, 0.0907, 0.7933], ["H", "4e", 0.2808, 0.603, 0.5011], ["H", "4e", 0.3086, 0.7381, 0.3186], ["H", "4e", 0.3985, 0.0788, 0.6146], ["H", "4e", 0.5178, 0.615, 0.3235], ["N", "4e", 0.1891, 0.5806, 0.1077]], "relaxed_in": "r²SCAN+rVV10", "starting_structure": "a measured one from the Crystallography Open Database"}, "values": {"sites": {"C1": {"Vzz_1e21_V_per_m2": 1.87, "asymmetry": 0.25}, "C2": {"Vzz_1e21_V_per_m2": 1.93, "asymmetry": 0.33}, "C3": {"Vzz_1e21_V_per_m2": 2.24, "asymmetry": 0.26}, "H1": {"Vzz_1e21_V_per_m2": 2.71, "asymmetry": 0.05, "isotope": "2H", "quadrupole_coupling_size_MHz": 0.188, "highest_NQR_line_MHz": 0.143}, "H2": {"Vzz_1e21_V_per_m2": 2.52, "asymmetry": 0.06, "isotope": "2H", "quadrupole_coupling_size_MHz": 0.174, "highest_NQR_line_MHz": 0.133}, "H3": {"Vzz_1e21_V_per_m2": 2.54, "asymmetry": 0.06, "isotope": "2H", "quadrupole_coupling_size_MHz": 0.175, "highest_NQR_line_MHz": 0.134}, "H4": {"Vzz_1e21_V_per_m2": 2.55, "asymmetry": 0.07, "isotope": "2H", "quadrupole_coupling_size_MHz": 0.176, "highest_NQR_line_MHz": 0.135}, "H5": {"Vzz_1e21_V_per_m2": 2.68, "asymmetry": 0.07, "isotope": "2H", "quadrupole_coupling_size_MHz": 0.185, "highest_NQR_line_MHz": 0.142}, "H6": {"Vzz_1e21_V_per_m2": 2.64, "asymmetry": 0.05, "isotope": "2H", "quadrupole_coupling_size_MHz": 0.183, "highest_NQR_line_MHz": 0.139}, "H7": {"Vzz_1e21_V_per_m2": 2.79, "asymmetry": 0.06, "isotope": "2H", "quadrupole_coupling_size_MHz": 0.193, "highest_NQR_line_MHz": 0.147}, "N": {"Vzz_1e21_V_per_m2": -10.8, "asymmetry": 0.02, "Vzz_axis": "at 71° to its shortest bond (to C)", "isotope": "14N", "quadrupole_coupling_size_MHz": 5.34, "highest_NQR_line_MHz": 4.03}}}, "ground_state": {"method": "r²SCAN+rVV10", "program": "dft", "energy_above_hull_meV_per_atom": 122, "magnetic_order": "none"}, "notes_on_the_results": {"notes": ["Among the atoms of N, Vzz lies along 2 different directions.", "By Löwdin's projections, N's p orbital along the axis of Vzz holds 1.68 electrons, and the two across it 1.13 each on average. These counts move charge from anions to cations, so they compare only between sites with like neighbours, and to about 0.03 electron. In our tests such counts followed large changes of a gradient, but not always those of about 10%.", "The remaining notes are on the crystal's structure and ground state.", "Its volume ends 9% smaller and its cell's c ends 6% shorter than in the measured structure from which it began. The calculation leaves out thermal and zero-point expansion.", "Learned potentials relaxed some other structures of this formula and put them higher, and DFT didn't calculate them, so one may still be lower."]}, "run_times": {"this_property": ["r²SCAN+rVV10 single point with electric field gradients (44 atoms, 112 k-points): 11 s on 16 vCPUs (AMD EPYC).", "r²SCAN+rVV10 single point (44 atoms, 112 k-points): 17 s on 16 vCPUs (AMD EPYC).", "Together these used 7.5 vCPU-minutes."]}}